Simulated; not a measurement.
{"formula": "Fe7Si", "space_group": "I4/mmm", "property": "surface energy and work function", "of": {"face": "(1 0 1)", "terminations": ["Fe, with Si at 0.48 Å beneath it as cut", "Fe, with Fe at 0.49 Å, Fe at 0.96 Å, Fe at 1.44 Å, Fe at 1.93 Å, Fe at 2.39 Å and Si at 2.87 Å beneath it as cut"]}, "method": {"name": "r²SCAN on a slab", "program": "dft", "known_error": "In our r²SCAN tests on four faces of Fe and Ni, work functions were 0.25 to 1.0 eV too low, and Fe's mean surface energy matched measurement; other magnets' are untested."}, "notes": ["The slab was started in the crystal's magnetic order, and no other was tried at the face.", "The surface stress is rough: in our test on one face of a metal, it went from 0.8 to 1.9 N/m with the mesh and the thickness.", "The moments are sizes, for each element's outermost atoms, however deep those lie. Each is within a sphere whose radius is about 0.4 of its atom's shortest bond, so a change in that bond at the face changes the value by that alone.", "The cut breaks 62.0 Fe–Fe (2.44 to 2.86 Å) and 20.7 Fe–Si (2.47 to 2.86 Å) bonds per nm², for the two new faces together.", "The slab's two sides differ, so its energy and stress are their means, and any pair of numbers is in the order of the terminations.", "The slab is bare and stoichiometric. A learned potential (PET-OMat) chose its cut and starting positions, from which r²SCAN relaxed it, with its middle held. A reconstruction may have been missed, and no other thickness was tried.", "The remaining notes are on the crystal's structure and ground state.", "r²SCAN puts the magnetic metals Cr, Fe and Co too low in energy beside many of their compounds, so one that has been made can seem unstable, most of all where that element is among its competing phases.", "r²SCAN can give a metal moments that are too large, or that the real one lacks, and can choose the wrong order."], "values": {"mean_surface_energy_J_per_m2": 2.58, "work_function_eV": [4.14, 4.07], "mean_tensile_surface_stress_averaged_over_directions_N_per_m": 1.7, "outer_atoms_move_out_from_slab_middle_A": [{"Fe": -0.18}, {"Fe": -0.16}], "moment_within_spheres_of_topmost_atoms_μB": [{"Fe": 2.91}, {"Fe": 3.07}], "their_moment_within_spheres_in_the_crystal_μB": [{"Fe": 2.6}, {"Fe": 2.72}]}, "structure": {"cell": {"a": 4.049, "c": 11.242}, "sites": [["Fe", "2a", 0, 0, 0], ["Fe", "4e", 0, 0, 0.2533], ["Fe", "8g", 0, 0.5, 0.1256], ["Si", "2b", 0, 0, 0.5]], "relaxed_in": "r²SCAN", "starting_structure": "a guess, made by putting other elements into another crystal's structure, and relaxing or resizing it with learned potentials", "slab": {"atoms": 24, "thickness_A": 11.4, "surface_cell": {"a": 4.05, "b": 6.31, "gamma": 108.7}}}, "ground_state": {"method": "r²SCAN", "program": "dft", "energy_above_hull_meV_per_atom": 4, "magnetic_order": "ferromagnetic"}, "notes_on_the_results": {"notes": ["Another cut of this face gives 2.55 J/m²."]}, "run_times": {"this_property": ["The learned potential PET-OMat, first guess at the structure, which DFT may not use (8 atoms): 9 s on 4 vCPUs (AMD EPYC).", "The learned potential PET-OMat, screening and relaxations of candidate slabs, 3 runs (at most 96 atoms): from 32 s (1 face) to 2.9 min (14 faces) on 16 vCPUs, summing to 4.2 min.", "r²SCAN relaxation in a fixed cell, 4 runs (spin-polarised, cell with vacuum): from 24 s (16 atoms, 81 k-points, 4 steps) to 3.3 min (48 atoms, 36 k-points, 5 steps) on 16 vCPUs, summing to 6.7 min.", "r²SCAN single point, 8 runs (spin-polarised): from 18 s (16 atoms, 196 k-points, cell with vacuum) to 96 s (48 atoms, 70 k-points, cell with vacuum) on 16 vCPUs, summing to 7.7 min.", "Together these used 5.0 vCPU-hours.", "These runs were for 4 cuts of its faces together."]}}